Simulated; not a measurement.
{"material": "Pm-3m VIr₃(111) on P6₃/mmc ZrNi₃(0001)", "family": "joints between two conductors", "design": {"substrate": "ZrNi3", "film": "VIr3", "fit": 1}, "method": "One abrupt interface between two stoichiometric slabs in vacuum, at 0 K, with the film strained to the substrate. Indices are on the axes of each space group's standard setting. Each crystal was relaxed beforehand in r²SCAN+rVV10 in VASP. The learned potential PET-MAD ranked its faces and endings, and with D3 chose the arrangement, and but for magnetic metals and some other magnets set the film's thinning and inner displacements and each slab's far face, which DFT holds as they are. r²SCAN+rVV10 in our DFT code (PAW, 480 eV, dipole correction) relaxed up to 6 Å on each side of the interface, and the same atoms of each slab alone, for up to three pairs of endings. The values are those of the pair with the highest work of separation less the cost of its two cuts, which is the potential's less what the bare slabs gain in DFT.", "check_against_measurements": {"summary": "The works were compared with published values for 30 pairs. The 6 pairs of solid elements, whose values rest on estimated surface energies, were 0.27 J/m² off (root mean square), but the 24 of a metal on a carbide, nitride or boride, mostly measured as liquid drops and then raised by 28% (the median by which the solid metals' calculated surface energies exceed their liquids' measured surface tensions), were 1.3 J/m² too high on average, and their differences hardly beat predicting none (1.15 against 1.26 J/m²). The work functions of 41 faces, nearly all of elements, were 0.31 eV off, and 0.11 eV too low on average. Works between other compounds, and the distance, are unchecked. About a fifth of the library was added after this comparison: most of its magnets, ordered alloys and semimetals, every crystal of over 24 atoms, and those with Pr, Nd or a noble gas.", "properties": {"work of separation": {"bar": "missed, with an error in a change of 1.18 J/m², against a bar of 0.45 and 1.44 for predicting no change", "least_change_taken_as_resolved": "1.45 J/m²"}, "contact potential": {"bar": "missed, with an error in a change of 0.41 eV, against a bar of 0.30 and 0.82 for predicting no change", "least_change_taken_as_resolved": "0.45 eV"}}}, "warnings": ["Nothing tests how far the two crystals would react in time, or whether this interface could be grown. Other faces, endings or oxygen contents can give very different values."], "substrate": {"formula": "ZrNi3", "space_group": "P6_3/mmc", "lattice_lengths_A": [5.248, 5.248, 4.263], "face": "(0001)", "cells_in_the_ending": 1, "outer_planes_before_relaxing": "ZrNi₃, ZrNi₃ at 2.1 Å", "on_the_relaxed_bare_face": "each element's outermost atom lies at a depth of 0.0 Å for Zr and 0.0 Å for Ni", "bare_work_function_eV": 4.71}, "film": {"formula": "VIr3", "space_group": "Pm-3m", "lattice_lengths_A": [3.8, 3.8, 3.8], "face": "(111)", "cells_in_the_ending": 1, "outer_planes_before_relaxing": "VIr₃, VIr₃ at 2.2 Å", "on_the_relaxed_bare_face": "each element's outermost atom lies at a depth of 0.0 Å for Ir and 0.1 Å for V", "note": "The lattice lengths are the unstrained crystal's, and the bare levels the strained film's.", "bare_work_function_eV": 5.56}, "fit": "1 cell of VIr₃(111) on 1 of ZrNi₃(0001), with [1-10] along [11-20], in 23.9 Å² and 48 atoms; the film is strained by −2.3% and −2.3% in the plane and +0.9% along its normal", "values": {"work_of_separation_J_per_m2": 5.47, "shortest_distance_across_A": 2.61, "contact_potential_eV": 0.85}, "standard_errors": {}, "definitions": {"work_of_separation_J_per_m2": "The energy to part the interface into two relaxed slabs, with the film still strained.", "shortest_distance_across_A": "The shortest distance between an atom of the substrate and one of the film.", "contact_potential_eV": "The film's work function less the substrate's, on the bare faces that join."}, "search": ["the learned potential PET-MAD, with D3's dispersion, relaxed 32 placings, and has a work of separation of 5.82 J/m² for this one", "ZrNi₃ ends, before relaxing and in one cell of its face, in ZrNi₃, ZrNi₃ at 2.1 Å", "VIr₃ ends, before relaxing and in one cell of its face, in VIr₃, VIr₃ at 2.2 Å"], "other_endings": [], "bonding": "shortest distance across 2.61 Å (V–Ni, the film's atom first); contacts within 1.17 times their covalent radii and 0.7 Å of both atoms' shortest: V–Ni 12.6 per nm² at 2.61–2.62 Å, Ir–Ni 25.2 per nm² at 2.62 Å, Ir–Zr 12.6 per nm² at 2.77 Å", "structure": {"cell_A": [[5.248, 0.0, 0.0], [-2.624, 4.545, 0.0], [0.0, 0.0, 38.4]], "symbols": "Zr Ni Ni Ni Zr Ni Ni Ni Zr Ni Ni Ni Zr Ni Ni Ni Zr Ni Ni Ni Zr Ni Ni Ni V Ir Ir Ir V Ir Ir Ir V Ir Ir Ir V Ir Ir Ir V Ir Ir Ir V Ir Ir Ir", "substrate_atoms": 24, "positions_from_the_learned_potential_A": [[0.0, 3.03, 7.31], [1.3, 0.75, 7.36], [2.62, 3.05, 7.36], [3.95, 0.75, 7.36], [2.62, 1.52, 9.44], [1.39, 3.83, 9.42], [0.0, 1.43, 9.42], [-1.39, 3.83, 9.42], [0.0, 3.03, 11.55], [1.22, 0.7, 11.56], [2.62, 3.14, 11.56], [4.03, 0.7, 11.56], [2.62, 1.52, 13.68], [1.4, 3.84, 13.68], [0.0, 1.41, 13.68], [-1.4, 3.84, 13.68], [0.0, 3.03, 15.77], [1.2, 0.69, 15.81], [2.62, 3.16, 15.81], [4.05, 0.69, 15.81], [2.62, 1.51, 17.8], [1.35, 3.81, 17.97], [0.0, 1.47, 17.97], [-1.36, 3.81, 17.97], [2.63, 1.52, 31.02], [1.29, 3.77, 31.09], [-1.29, 3.78, 31.08], [-0.0, 1.54, 31.09], [-0.0, 3.03, 29.03], [1.31, 0.76, 28.92], [3.94, 0.76, 28.92], [2.62, 3.04, 28.92], [0.0, 0.0, 26.66], [3.93, 2.28, 26.71], [1.31, 2.27, 26.71], [2.62, 0.01, 26.71], [2.63, 1.52, 24.55], [1.31, 3.79, 24.5], [-1.31, 3.79, 24.5], [-0.0, 1.52, 24.5], [0.0, 3.03, 22.27], [1.31, 0.76, 22.29], [3.94, 0.76, 22.29], [2.62, 3.03, 22.29], [0.0, 0.0, 20.11], [-1.29, 2.28, 20.09], [1.29, 2.29, 20.09], [0.0, 4.52, 20.09]], "relaxed_positions_A": [[0.0, 3.03, 7.31], [1.3, 0.75, 7.36], [2.62, 3.05, 7.36], [3.95, 0.75, 7.36], [2.62, 1.52, 9.44], [1.39, 3.83, 9.42], [0.0, 1.43, 9.42], [-1.39, 3.83, 9.42], [0.0, 3.03, 11.55], [1.22, 0.7, 11.56], [2.62, 3.14, 11.56], [4.03, 0.7, 11.56], [2.62, 1.52, 13.67], [1.4, 3.84, 13.68], [-0.0, 1.41, 13.68], [-1.4, 3.84, 13.68], [-0.0, 3.03, 15.77], [1.2, 0.7, 15.8], [2.62, 3.16, 15.8], [4.05, 0.69, 15.8], [2.62, 1.52, 17.8], [1.35, 3.81, 17.96], [0.0, 1.47, 17.96], [-1.35, 3.81, 17.96], [2.63, 1.51, 31.05], [1.29, 3.77, 31.11], [-1.29, 3.78, 31.11], [-0.0, 1.54, 31.11], [-0.0, 3.03, 29.05], [1.31, 0.76, 28.95], [3.94, 0.76, 28.95], [2.62, 3.04, 28.95], [0.0, 0.0, 26.68], [3.93, 2.27, 26.74], [1.31, 2.27, 26.74], [2.62, 0.0, 26.74], [2.63, 1.51, 24.57], [1.31, 3.79, 24.51], [-1.31, 3.79, 24.51], [0.0, 1.52, 24.51], [-0.0, 3.03, 22.28], [1.31, 0.76, 22.3], [3.94, 0.76, 22.3], [2.62, 3.03, 22.3], [0.0, 0.0, 20.13], [-1.29, 2.29, 20.1], [1.29, 2.29, 20.1], [-0.0, 4.52, 20.1]], "largest_force_eV_per_A": 0.023}, "run_times": ["structure search with the learned potential PET-MAD and D3 (48 atoms): 97 s on 16 vCPUs (Intel Xeon).", "r²SCAN+rVV10 relaxation of a slab in our DFT code, 3 runs (24 to 48 atoms): 28 to 59 s each on 16 vCPUs (AMD EPYC).", "r²SCAN+rVV10 single point of a slab in our DFT code, 3 runs (24 to 48 atoms): 26 to 108 s each on 16 vCPUs (AMD EPYC)."]}